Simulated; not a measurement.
{"formula": "Zr5Fe2Bi", "space_group": "I4/mcm", "property": "orbital make-up of the electronic states", "method": {"name": "r²SCAN, with Löwdin's projections of the states", "program": "our DFT code", "known_error": "In our tests on 61 crystals, our DFT code and VASP agreed within 0.05 eV on a centre and 1 point on a share nine times in ten, but another choice of orbitals often changes a share by 10 to 60% of itself, and typically moves a centre by 0.1 eV, or by 0.3 for an early metal's d and 0.7 for a metal's p."}, "notes": ["Our DFT code projects the states on free atoms' orbitals, made orthogonal by Löwdin's method, and our own script averages over energy, so counts and shares are approximate.", "A shell's centre is the mean energy of the middle 80% of its filled states, over all its element's atoms, and its marks are the means around their 10% and 90% points. Its count includes its share of the bonds, so a formally empty shell has one too.", "Energies are from the Fermi level, and states are counted down to −12 eV, or −17 for Zr 4d, Bi 6s and Bi 6p. A shell may have gaps between its marks, so its centre is a mean and needn't be a level. Weight in a distant band can pull a mark far out, and the centre too.", "Densities of states are of both spins, and are converged to about 5%, except beside narrow peaks and in dips. Those at the Fermi level are averaged over about 0.1 eV, so beside a steep edge they take in its tail.", "The rest of the states lies in shells that aren't named, such as most elements' outer s, or in no orbital, as between the atoms. Most metals' empty p shells aren't projected on, so their neighbours' counts and shares take in part of that weight.", "These states are calculated without spin–orbit coupling, which would split Bi 6p.", "The remaining notes are on the crystal's structure and ground state.", "r²SCAN puts the magnetic metals Cr, Fe and Co too low in energy beside many of their compounds, so one that has been made can seem unstable, most of all where that element is among its competing phases.", "r²SCAN can give a metal moments that are too large, or that the real one lacks, and can choose the wrong order."], "caution": "The crystal's structure or ground state is in some doubt; see the notes after the results.", "values": {"filled_shells": {"Zr 4d": {"electrons_per_atom": 3.1, "centre_eV": -1.71, "lower_mark_eV": -3.8, "upper_mark_eV": -0.3}, "Fe 3d": {"electrons_per_atom": 6.7, "centre_eV": -2.36, "lower_mark_eV": -3.5, "upper_mark_eV": -0.7}, "Bi 6s": {"electrons_per_atom": 1.6, "centre_eV": -11.77, "lower_mark_eV": -11.9, "upper_mark_eV": -9.6}, "Bi 6p": {"electrons_per_atom": 3.7, "centre_eV": -3.49, "lower_mark_eV": -4.8, "upper_mark_eV": -1.5}}, "states_at_the_fermi_level_per_eV_per_atom": 0.77, "mean_states_per_eV_per_atom_in_ranges_from_the_fermi_level": {"−1.5 to 0 eV": 1.19, "−0.3 to 0 eV": 0.87, "0 to 0.3 eV": 0.96, "0 to 1.5 eV": 1.01}, "shares_at_the_fermi_level_percent": {"Zr 4d": 70, "Fe 3d": 14, "Bi 6p": 1, "the rest": 14}, "states_at_the_fermi_level_per_eV_per_atom_of_its_element": {"Zr 4d": 0.86, "Fe 3d": 0.43, "Bi 6s": 0.014, "Bi 6p": 0.079}}, "structure": {"cell": {"a": 7.108, "c": 13.202}, "sites": [["Zr", "4c", 0, 0, 0], ["Zr", "16l", 0.1543, 0.6543, 0.1353], ["Fe", "8h", 0.3609, 0.8609, 0], ["Bi", "4a", 0, 0, 0.25]], "relaxed_in": "r²SCAN", "starting_structure": "a calculated one from the Alexandria database"}, "ground_state": {"method": "r²SCAN", "program": "our DFT code", "energy_above_hull_meV_per_atom": 115, "magnetic_order": "antiferromagnetic"}, "notes_on_the_results": {"notes": ["Within 1.5 eV of the Fermi level the density of states, per eV and atom and averaged over about 0.1 eV, is highest (1.50) at −1.30 eV. It stays above half of that from −1.83 to −0.08 eV, which reaches beyond those 1.5 eV. Within 1.5 eV of the Fermi level it is lowest (0.70) at +1.30 eV.", "The remaining notes are on the crystal's structure and ground state.", "In its magnetic order, a distortion shifts atoms by up to 0.03 Å, which is averaged out in the structure that is given."]}, "run_times": {"this_property": ["Our DFT code, r²SCAN single point with density of states (32 atoms, 75 k-points, 450-point k-mesh for the density of states, spin-polarised): 8.1 min on 16 vCPUs (Intel Xeon)."]}}